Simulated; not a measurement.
{"formula": "MgAg8Ga4", "space_group": "C2/m", "property": "optical response and colour of a metal", "method": {"name": "r²SCAN", "program": "dft", "known_error": "In our tests on 21 metals, its reflectance near 633 nm missed the measured one by 4 percentage points in the median, but by 19 to 28 in copper, TiN and AuAl₂, and in an earlier test by 38 in VN."}, "notes": ["The spectrum is that of independent particles, without local fields or spin–orbit coupling. The free electrons' damping isn't calculated, but taken as 0.1 eV. The transitions between bands are smeared by 0.1 eV, and their lifetimes, which would smooth peaks and dips, are left out.", "A reflectance is a flat surface's at normal incidence, and the colour is that of its mirror reflection in daylight. They and ε are means over polarisations. The film is free-standing and has that mean ε, and the sunlight is AM1.5G. The sphere is far smaller than the wavelength, and a value for a range is a mean over photon energy.", "r²SCAN puts the filled d bands of Ag too high, so any transitions from them begin too low, in a true metal by some tenths of an eV.", "The lowest plasmon is taken as the first energy at which ε₁ rises through zero with an ε₂ under 2, or under 5 if that zero is sharp. The strongest peak of energy loss can lie far higher. Over 8 eV ε₁ often grazes zero, so the plasmon can be many eV wide, and another zero could have counted. Its energy hasn't been tested against measurement."], "structure": {"cell": {"a": 8.965, "b": 4.126, "c": 11.954, "beta": 91.38}, "sites": [["Mg", "2a", 0, 0, 0], ["Ag", "4i", 0.0666, 0, 0.7699], ["Ag", "4i", 0.2402, 0, 0.3124], ["Ag", "4i", 0.3095, 0, 0.0776], ["Ag", "4i", 0.4515, 0, 0.6135], ["Ga", "4i", 0.1478, 0, 0.5399], ["Ga", "4i", 0.3761, 0, 0.8422]], "relaxed_in": "r²SCAN", "starting_structure": "a calculated one from the Alexandria database"}, "values": {"unscreened_plasma_energy_of_free_electrons_eV": 6.33, "least_unscreened_plasma_energy_over_polarisations_eV": 6.11, "polarisation_of_plasmon_and_onset": "none, as they are those of the mean ε", "lowest_plasmon_eV": 9.99, "interband_onset_eV": null, "reflectance_percent": {"450 nm": 68, "550 nm": 72, "633 nm": 74, "650 nm": 74}, "permittivity_at_633_nm": {"ε1": -18, "ε2": 17}, "interband_ε2": {"0.5 eV": 122, "0.75 eV": 77, "1 eV": 42, "1.25 eV": 26, "1.5 eV": 20, "2 eV": 16, "3 eV": 9.2, "5 eV": 3.5}, "plasmonic_quality_−ε1/ε2_at_633_nm": 1.0, "colour_CIELAB": {"L*": 88, "a*": 0, "b*": 4, "C*": 4}, "sunlight_absorbed_by_an_opaque_piece_percent": 22, "daylight_through_a_10_nm_film_percent": 24, "width_of_hyperbolic_range_eV": 0.0, "absorption_of_a_small_sphere_in_water_um2_per_um3": {"400 to 700 nm": 15, "700 to 1350 nm": 2.7}, "mean_interband_ε2_from_800_to_2500_nm": 52}, "ground_state": {"method": "r²SCAN", "program": "dft", "energy_above_hull_meV_per_atom": 38, "magnetic_order": "none"}, "notes_on_the_results": {"notes": ["The free electrons' plasma energy is 6.33 eV (6.4 along b, 6.4 at 26° from c and 6.1 at 24° from a). With the transitions between bands, the lowest plasmon lies at 9.99 eV, where the mean ε₁ rises through zero and ε₂, with the free electrons' part, is 1.6.", "The mean ε₂ of the transitions between bands is already over 1 at 0.3 eV, the lowest energy that is looked at, so no onset is given. A clear window, in which it stays under 1 just above the plasmon, is looked for only where the plasmon lies under 5 eV.", "At 633 nm, by axis, ε is −24 + 16i at 6° from a, −16 + 18i along b and −13 + 17i nearly perpendicular to the ab plane. Depending on the polarisation, the reflectance runs from 70 to 81%, a contrast of 11 points.", "The absorption of a small sphere of it in water has no strong, clear peak between 0.5 and 5 eV, but rises to 139 μm² per μm³ by 5 eV. The sphere's plasmon needs ε₁ near −3.5 and a small ε₂."]}, "run_times": {"this_property": ["r²SCAN single point with independent-particle optics (13 atoms, 288 k-points, 144-point k-mesh for the optics, 175 bands, k·p interpolation between the k-points): 70 s on 16 vCPUs (AMD EPYC)."]}}